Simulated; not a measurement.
{"formula": "Li2Sb(CO3)(PO4)", "space_group": "P2_1/m", "property": "orbital make-up of the electronic states", "method": {"name": "r²SCAN, with Löwdin's projections of the states", "program": "our DFT code", "known_error": "In our tests on 61 crystals, our DFT code and VASP agreed within 0.05 eV on a centre and 1 point on a share nine times in ten, but another choice of orbitals often changes a share by 10 to 60% of itself, and typically moves a centre by 0.1 eV, or by 0.3 for an early metal's d and 0.7 for a metal's p."}, "notes": ["Our DFT code projects the states on free atoms' orbitals, made orthogonal by Löwdin's method, and our own script averages over energy, so counts and shares are approximate.", "A shell's centre is the mean energy of the middle 80% of its filled states, over all its element's atoms, and its marks are the means around their 10% and 90% points. Its count includes its share of the bonds, so a formally empty shell has one too.", "What a shell has below the lowest energy that is counted, as in the 2s bands of N, O and F, is left out, so its count can be short.", "Energies are from the valence-band top, and states are counted down to −12 eV, or −17 for Sb 5s. A shell may have gaps between its marks, so its centre is a mean and needn't be a level. Weight in a distant band can pull a mark far out, and the centre too.", "The shares of the highest filled and the lowest empty state are means over any states that are degenerate with them. Those within 0.3 eV can differ, since a flatter band nearby can outweigh that state.", "The rest of the states lies in shells that aren't named, such as most elements' outer s, or in no orbital, as between the atoms. Most metals' empty p shells aren't projected on, so their neighbours' counts and shares take in part of that weight.", "These states are calculated without spin–orbit coupling, which would split Sb 5p.", "The remaining notes are on the crystal's structure and ground state.", "The gap in r²SCAN is typically 20 to 30% too narrow, by our tests."], "caution": "The crystal's structure or ground state is in some doubt; see the notes after the results.", "values": {"filled_shells": {"Sb 5s": {"electrons_per_atom": 1.6, "centre_eV": -6.2, "lower_mark_eV": -10.2, "upper_mark_eV": -0.4}, "Sb 5p": {"electrons_per_atom": 1.5, "centre_eV": -4.14, "lower_mark_eV": -7.8, "upper_mark_eV": -0.6}, "C 2p": {"electrons_per_atom": 1.4, "centre_eV": -6.47, "lower_mark_eV": -7.3, "upper_mark_eV": -5.5}, "P 3p": {"electrons_per_atom": 1.1, "centre_eV": -5.72, "lower_mark_eV": -7.6, "upper_mark_eV": -3.4}, "O 2p": {"electrons_per_atom": 4.9, "centre_eV": -3.66, "lower_mark_eV": -7.5, "upper_mark_eV": -1.3}}, "shares_within_0.3_eV_of_the_valence_band_top_percent": {"O 2p": 64, "Sb 5s": 21, "Sb 5p": 13, "the rest": 2}, "shares_within_0.3_eV_of_the_conduction_band_bottom_percent": {"Sb 5p": 57, "O 2p": 14, "C 2p": 4, "Sb 5s": 1, "P 3p": 1, "the rest": 24}, "shares_of_the_highest_filled_state_percent": {"O 2p": 62, "Sb 5s": 22, "Sb 5p": 14, "the rest": 2}, "shares_of_the_lowest_empty_state_percent": {"Sb 5p": 64, "O 2p": 13, "C 2p": 2, "Sb 5s": 1, "the rest": 20}}, "structure": {"cell": {"a": 5.073, "b": 6.613, "c": 9.304, "beta": 95.19}, "sites": [["Li", "4f", 0.229, 0.0529, 0.2046], ["Sb", "2e", 0.1682, 0.25, 0.6376], ["C", "2e", 0.1575, 0.25, 0.9191], ["P", "2e", 0.7568, 0.25, 0.3672], ["O", "2e", 0.1245, 0.25, 0.05], ["O", "2e", 0.3806, 0.25, 0.8643], ["O", "2e", 0.4711, 0.25, 0.307], ["O", "2e", 0.7787, 0.25, 0.5359], ["O", "2e", 0.9481, 0.25, 0.8196], ["O", "4f", 0.0866, 0.5651, 0.6824]], "relaxed_in": "r²SCAN", "starting_structure": "a calculated one from the Materials Project"}, "ground_state": {"method": "r²SCAN", "program": "our DFT code", "energy_above_hull_meV_per_atom": 41, "magnetic_order": "none"}, "notes_on_the_results": {"notes": ["The remaining notes are on the crystal's structure and ground state.", "The crystal's relaxation moved far from the starting structure.", "Learned potentials relaxed some other structures of this formula and put them higher, and DFT didn't calculate them, so one may still be lower."]}, "run_times": {"this_property": ["Our DFT code, r²SCAN single point with density of states (24 atoms, 60 k-points, 594-point k-mesh for the density of states): 23 s on 16 vCPUs (AMD EPYC)."]}}